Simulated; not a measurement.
{"formula": "Cs2ThPu3O12", "space_group": "C2/m", "property": "refractive index and optical absorption", "method": {"name": "r²SCAN by independent particles, moved to HSE06's gap, without excitons, local fields, phonons or spin–orbit coupling", "program": "dft", "known_error": "We have no test on magnets, and in our tests on 54 other crystals with direct gaps over 1.2 eV, it missed the refractive index measured below the gap by 3% on average."}, "notes": ["Spin–orbit coupling, which is left out, splits a partly filled f shell, and may change the gap and this spectrum markedly.", "The onsets share the error of HSE06's gap. We have no test on such magnets, and in our tests on four magnetic dioxides of actinides HSE06 missed the measured gap by 0.3 eV on average.", "The remaining notes are on the crystal's structure and ground state.", "A partly filled 5f shell has several states in r²SCAN, and a calculation can end in one that is up to 0.1 eV per atom above the lowest, with another gap and another ranking of the magnetic orders. An order of the 5f electrons can distort a crystal far more here than it really does: in our tests it strained a cubic one by 3.5%.", "r²SCAN puts the filled 5f levels of plutonium too high and the empty ones too low, so the real gap may be much wider than r²SCAN's, as it was by 1.5 to 2 eV in our tests of three dioxides.", "r²SCAN can choose the wrong magnetic order, or give one to a crystal that really has none."], "caution": "Some of these results are doubtful; see the notes after them.", "values": {"refractive_index_at_long_wavelengths": 2.11, "electronic_permittivity": 4.46, "refractive_index_at_589_nm": 2.28, "refractive_index_at_589_nm_by_polarisation": {"at 11° from a": 2.16, "along b": 2.22, "at 45° from c": 2.45}, "birefringence_at_long_wavelengths": 0.142, "birefringence_at_589_nm": 0.29, "abbe_number": null, "onset_of_direct_absorption_at_1_per_μm_eV": 2.37, "onset_above_band_gap_eV": 0.2, "onset_of_direct_absorption_at_10_per_μm_eV": 2.45, "direct_absorption_at_589_nm_per_μm": 0, "efficiency_of_an_ideal_solar_cell_0.5_μm_thick_by_direct_absorption_percent": 14.0}, "structure": {"cell": {"a": 12.497, "b": 7.875, "c": 7.95, "beta": 123.74}, "sites": [["Cs", "4i", 0.3708, 0, 0.6139], ["Th", "2a", 0, 0, 0], ["Pu", "2c", 0, 0, 0.5], ["Pu", "4e", 0.25, 0.25, 0], ["O", "4i", 0.0777, 0, 0.3213], ["O", "4i", 0.2186, 0, 0.0831], ["O", "8j", 0.1018, 0.2914, 0.9895], ["O", "8j", 0.1306, 0.1814, 0.6782]], "relaxed_in": "r²SCAN", "starting_structure": "a calculated one from the Alexandria database"}, "ground_state": {"method": "r²SCAN", "program": "dft", "energy_above_hull_meV_per_atom": 60, "magnetic_order": "ferromagnetic", "kind_of_order_is_decided_in_this_method": false}, "notes_on_the_results": {"notes": ["Every transition is moved up by 1.54 eV, which makes the least direct gap 2.22 eV, as in HSE06. The band gap in HSE06 is 2.18 eV, and without phonons nothing is absorbed between the two.", "The transition across r²SCAN's least direct gap, at Γ, is forbidden or nearly so: its Kane energy 2|p|²/m is under 0.01 eV. No transition at that point up to 3.0 eV higher has a mean Kane energy of 1 eV.", "The polarisations' onsets lie close together: their spread, from where one reaches 1 per μm to where all do, is 0.06 eV.", "Up to 9 eV, the mean ε₂, smoothed by 0.1 eV, has peaks of 1.1 at 2.5 eV, 2.6 at 4.2 eV, 3.6 at 7.5 eV and 3.0 at 8.5 eV.", "The mean index doesn't rise from 656 nm to 486, where it is 2.23 and 2.22, so it has no Abbe number.", "Sunlight (AM1.5G) offers 11.0 mA/cm² above the band gap of 2.18 eV, of which a film 500 nm thick on a mirror, with no reflection at its front, absorbs 8.2. With only the radiative loss of a perfect absorber with that gap, a film's efficiency would be 14.0%. That is as uncertain as the absorption near the edge.", "The shift exceeds the gap that it corrects, so the strength of the absorption near the edge is uncertain. Where that absorption is strong, the index is uncertain too, even at long wavelengths. In a magnet one shift for all transitions is crude, and those within an ion's own shell, which colour many such crystals, are missing. With Pu, spin–orbit coupling could lower the edge by anything from almost nothing to about 1.2 eV, and no value from this spectrum is corrected for that. If p, d or f levels of Pu form a band edge, spin–orbit coupling mixes them, which can brighten a weak or forbidden transition, though not one that parity forbids. r²SCAN misplaces the f levels of Pu, so the transitions from or to them are unreliable.", "The remaining notes are on the crystal's structure and ground state.", "The crystal's relaxation began in space group R-3m with 18 atoms in the primitive cell, and didn't keep that symmetry.", "The ground state's moments on plutonium are the spins alone, without the orbital moments that spin–orbit coupling brings. The real moments on plutonium, and their order, may be quite different, or they may vanish.", "The magnetic order is undecided, since an order that lay near or below parallel spins in rougher runs has no final run on this structure."]}, "run_times": {"this_property": ["HSE06 single point with band energies, 2 runs (18 atoms, 3×3×3 k-mesh, bands at 5 k-points, spin-polarised): 9.1 to 20 min each on 16 vCPUs (Intel Xeon).", "PBEsol+U single point, 2 runs (18 atoms, 2×2×2 k-mesh, spin-polarised): 25 to 38 s each on 4 vCPUs (Intel Xeon).", "PBEsol+U search for the lowest filling of the orbitals (18 atoms, 2×2×2 k-mesh, spin-polarised, light settings): 4.8 min on 4 vCPUs (Intel Xeon).", "r²SCAN single point with independent-particle optics, 2 runs (18 atoms, 5×5×5 k-mesh, spin-polarised): 2.3 min (1 k-point for the optics, 73 empty bands) and 16 min (113 empty bands, k·p interpolation between the k-points) on 16 vCPUs (Intel Xeon).", "Together these used 13 vCPU-hours."]}}